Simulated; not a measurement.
{"formula": "Sr3Cu2In7", "space_group": "R-3m", "property": "Bader charges", "method": {"name": "r²SCAN, with Bader's analysis of the density", "program": "our DFT code", "known_error": "In our tests on over 100 crystals, our DFT code's and VASP's mean charges of an element differed by 0.01 e in the median, and by about 0.3 e at most, in perchlorates, where our DFT code's match a calculation with all the electrons."}, "notes": ["Sites are numbered by element in the order of the structure's list, and are given only where an element's atoms differ by 0.05 e or more.", "A Bader charge is not an oxidation state: in a salt it's usually smaller, and in an alloy it also counts how the atoms share the space.", "Our own script averages the atoms' charges, and gives any maximum of the density on a bond between two like atoms of a non-metal or metalloid to those atoms.", "Electrons between the atoms, as in an electride, count as an atom's unless the density has a maximum there."], "values": {"mean_charges_e": {"Sr": 1.31, "Cu": -0.41, "In": -0.44}, "charges_of_unlike_sites_e": {"Sr1": 1.37, "Sr2": 1.28, "In1": -0.55, "In2": -0.43}, "mean_basin_volumes_Å3": {"Sr": 21.5, "Cu": 18.4, "In": 29.2}}, "structure": {"cell": {"a": 6.176, "c": 27.797}, "sites": [["Sr", "3a", 0, 0, 0], ["Sr", "6c", 0, 0, 0.1422], ["Cu", "6c", 0, 0, 0.3359], ["In", "3b", 0, 0, 0.5], ["In", "18h", 0.1634, 0.8366, 0.2591]], "relaxed_in": "r²SCAN", "starting_structure": "a calculated one from the Alexandria database"}, "ground_state": {"method": "r²SCAN", "program": "our DFT code", "energy_above_hull_meV_per_atom": 95, "magnetic_order": "none"}, "run_times": {"this_property": ["Our DFT code, r²SCAN single point with Bader charges (12 atoms, 320 k-points): 48 s on 4 vCPUs (Intel Xeon)."]}}